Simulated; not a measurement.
{"property": "adsorption energy", "adsorbate": "O", "adsorbate_name": "oxygen atom", "adsorbate_formula": "O", "surface": "bare rutile GeO₂(110)", "series": ["Adsorption of single atoms on bare rutile GeO₂(110), changing the element", "Adsorption of OHx on bare rutile GeO₂(110), changing the number of H", "Adsorption of O on the bare (110) faces of rutile oxides, changing the metal"], "definition": "The energy of the slab with one adsorbate, less those of the relaxed clean slab and the free adsorbate, so that a negative one means binding. It has no zero-point, thermal or spin–orbit term.", "method": "Plane-wave PAW DFT, with a dipole correction and Gaussian smearing of 0.01 eV, extrapolated to none. r²SCAN+rVV10 relaxed the slabs at a cutoff of 570 eV with the Γ point. rev-vdW-DF2, RPBE-D3, HSE06-D3 and ωB97M-V are self-consistent single points on those structures, at 510 eV (570 for ωB97M-V). D3 is the dftd3 library's, with zero damping for RPBE and Becke–Johnson damping for HSE06. The free adsorbate is in a box, at Γ. The DFT code's cutoffs are the middle of a smooth edge, and its single points have its search for lower electronic states. The slab's runs have no spin, and that with the adsorbate was tested for a magnetic state.", "slab": "The slab was cut from the bulk crystal, with 4 trilayers, of which the lowest 2 are held. Its back is bare and relaxed. Its cell has 96 O and 48 Ge, and one adsorbate on one side, which is 0.93 per nm².", "search": "The learned potential PET-MAD with D3 proposed poses from 64 starts and 8 further moves. DFT took a few steps in 12 trials, starting with 0 or 2 unpaired electrons, and went on to relax 2. The search didn't look for reactions with the surface or for sites beneath it, which may lie lower. Starts were put in contact, so a barrier may lie between the gas and a structure here.", "known_errors": "Against 25 measured energies of small molecules on bare MgO, TiO₂ and ZnO, r²SCAN+rVV10 passed our check. It missed them by 0.12 eV on average (20% of their mean), always binding too strongly, and changes between like cases by 0.08 eV (23%). The other methods' errors in the energies were 9% in rev-vdW-DF2, 17% in RPBE-D3, 24% in HSE06-D3 and 19% in ωB97M-V. None of those adsorbates was a radical or a reactive fragment, so this case counts as unchecked. In 76 adsorptions of molecules on silicon and, less often, its oxide and nitride, mostly weak ones, the mean differences from our values corrected to CCSD(T) were 8% (0.05 eV) for r²SCAN+rVV10, 10% for rev-vdW-DF2, 12% for ωB97M-V, 15% for RPBE-D3 and 17% for HSE06-D3. In 70 random cases, two searches that were at least as thorough as this one differed by over 0.05 eV in five (by up to 1.2 eV, or about 50%), and in a sixth only one of them found a minimum with the molecule whole. So a lower structure is missed in a few per cent or more. In 25 cases, 1.3 to 2 times the area moved the energy by 0.02 eV on average (1%), and 0.19 at most. In 27 cases on nine crystalline faces, a slab half as thick again moved it by 0.01 eV on average (1%) and 0.08 at most, but on rutile TiO₂(110) the thickness moved it by up to 0.3 eV (12%).", "notes": ["Binding on this face changes with the number of layers. On the bare slab, split water is bound about 0.1 eV (7%) more weakly than with five or six."], "adsorption_energy_eV": {"r²SCAN+rVV10": -1.72, "rev-vdW-DF2": -2.14, "RPBE-D3": -1.73, "HSE06-D3": -1.46, "ωB97M-V": -1.56}, "the_same_from_half_of_O2_eV": {"r²SCAN+rVV10": 1.11, "rev-vdW-DF2": 0.94, "RPBE-D3": 1.17, "HSE06-D3": 1.25, "ωB97M-V": 1.11}, "in_r²SCAN+rVV10": {"geometry": {"about": "A bond here is a distance within 0.4 Å of the sum of two covalent radii, or 0.3 Å with H.", "binding": "It is bonded to 1 Ge and 1 O of the surface.", "bonds_to_the_surface": {"adsorbate O to surface Ge (which had bonds to 5 O)": {"ang": [1.92], "bond_index_ICOBI": [0.6]}, "adsorbate O to surface O (which had bonds to 2 Ge)": {"ang": [1.48], "bond_index_ICOBI": [0.97]}}, "height_of_its_lowest_O_over_the_outermost_O_ang": 0.39, "largest_move_in_the_slab_but_for_H_ang": {"O": 0.45}, "shortest_distance_to_its_periodic_images_ang": 10.62}, "parts_of_the_energy_eV": {"straining_the_slab": 1.86, "joining_the_two_in_those_shapes": -3.58}, "rVV10's_term_within_the_whole_eV": -0.13, "bader_charges_e": {"net_on_the_adsorbate's_atoms": -0.53, "at_its_closest_bonds_before_and_after": {"surface Ge (which had bonds to 5 O)": [2.53, 2.52], "surface O (which had bonds to 2 Ge)": [-1.23, -0.7]}}, "shift_of_the_vacuum_level_on_adsorption_eV": 0.07, "moments_muB": {"free_adsorbate": 2.0, "clean_slab": 0.0, "slab_with_the_adsorbate": 0.0, "of_which_on_the_adsorbate_by_hirshfeld": 0.0}, "vibrations": {"about": "Harmonic and unscaled. The slab is fixed but for atoms bonded to the adsorbate (unless 6.5 or more times as heavy as their partner), so some modes are partly the slab's. The zero-point change is with all of it fixed. The adsorbed list has only modes with over 12% of their kinetic energy on the adsorbate. Modes against the surface are rough, and those under 100 cm⁻¹ aren't listed.", "adsorbed_per_cm": [826], "change_of_zero_point_energy_on_adsorption_eV": 0.09}, "other_relaxed_structures": [{"binding": "It is bonded to 1 Ge of the surface.", "closest_bonds": ["adsorbate O to surface Ge (which had bonds to 5 O), 1.92 Å"], "moment_muB": 2.0, "energy_from_the_same_zero_eV": -1.17}], "structure": {"about": "In Å, from the slab's nearest atom, with z along the outward normal.", "cell_ang": [[10.619, 0.0, 0.0], [3.333, 10.083, 0.0], [0.0, 0.0, 29.0]], "adsorbate": ["O 0.83 -1.15 0.41"], "nearest_atoms_of_the_slab": ["O 0.00 0.00 0.00", "Ge 1.42 -1.97 -1.22", "O -0.46 -2.03 -1.54", "O 2.07 -0.20 -1.54", "Ge -1.50 -0.55 -1.19", "Ge 0.99 1.25 -1.19", "O 0.97 -3.83 -1.00", "O 3.33 -2.13 -1.00", "O -0.34 0.47 -2.38", "O 2.08 2.03 -0.01", "O -2.58 -1.33 -0.01", "Ge -0.81 -3.82 -1.46", "Ge 3.88 -0.43 -1.46", "O 1.57 -2.17 -3.16"]}}, "orbital_levels_from_the_vacuum_eV": {"about": "A thin slab's edges differ from a thick crystal's, and may be those of either face. An empty level within 1.2 eV of the vacuum is left out.", "r²SCAN+rVV10": {"clean_slab_over_the_whole_zone": {"highest_filled": -8.26, "lowest_empty": -5.97}, "free_adsorbate": {"highest_filled": -7.89, "lowest_empty": -5.43}, "with_the_adsorbate_on_the_mesh": {"highest_filled": -8.16, "lowest_empty": -6.01, "shares_of_those_on_the_adsorbate": [0.66, 0.0]}}, "HSE06": {"clean_slab_over_the_whole_zone": {"highest_filled": -9.12, "lowest_empty": -5.63}, "free_adsorbate": {"highest_filled": -9.06, "lowest_empty": -4.72}, "with_the_adsorbate_on_the_mesh": {"highest_filled": -9.09, "lowest_empty": -5.67, "shares_of_those_on_the_adsorbate": [0.61, 0.0]}}}, "runs_below": "They are those on the slab with its adsorbate, and any that ran out of memory. The references' had like inputs, and are left out with their warnings. The first steps were stopped after six on purpose, which the DFT code can call a failure.", "run_times": ["search for poses with the learned potential PET-MAD-S 1.6.0 and D3 (145 atoms): 464 s on 16 vCPUs (AMD EPYC).", "r²SCAN+rVV10 first steps from several poses in the DFT code, 3 runs (145 atoms): 582 to 923 s each on 8 vCPUs (Intel Xeon).", "r²SCAN+rVV10 relaxation (145 atoms): 212 s on 8 vCPUs (AMD EPYC).", "r²SCAN+rVV10 forces at displaced structures, for vibrations, in the DFT code (145 atoms): 427 s on 8 vCPUs (AMD EPYC).", "r²SCAN+rVV10 single point, 2 runs (145 atoms): 169 to 481 s each on 8 vCPUs (AMD EPYC).", "rev-vdW-DF2 and RPBE single points (145 atoms): 26 s on 8 vCPUs (AMD EPYC).", "HSE06 single point (145 atoms): 12 s on one H200.", "ωB97M-V single point (145 atoms): 19 s on one H200."]}